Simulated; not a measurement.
{"formula": "Nb2CoB2", "space_group": "Immm", "property": "orbital make-up of the electronic states", "method": {"name": "r²SCAN, with Löwdin's projections of the states", "program": "our DFT code", "known_error": "In our tests on 61 crystals, our DFT code and VASP agreed within 0.05 eV on a centre and 1 point on a share nine times in ten, but another choice of orbitals often changes a share by 10 to 60% of itself, and typically moves a centre by 0.1 eV, or by 0.3 for an early metal's d and 0.7 for a metal's p."}, "notes": ["Our DFT code projects the states on free atoms' orbitals, made orthogonal by Löwdin's method, and our own script averages over energy, so counts and shares are approximate.", "A shell's centre is the mean energy of the middle 80% of its filled states, over all its element's atoms, and its marks are the means around their 10% and 90% points. Its count includes its share of the bonds, so a formally empty shell has one too.", "Energies are from the Fermi level, and states are counted down to −12 eV, or −17 for Nb 4d and B 2p. A shell may have gaps between its marks, so its centre is a mean and needn't be a level. Weight in a distant band can pull a mark far out, and the centre too.", "Densities of states are of both spins, and are converged to about 5%, except beside narrow peaks and in dips. Those at the Fermi level are averaged over about 0.1 eV, so beside a steep edge they take in its tail.", "The rest of the states lies in shells that aren't named, such as most elements' outer s, or in no orbital, as between the atoms. Most metals' empty p shells aren't projected on, so their neighbours' counts and shares take in part of that weight.", "The remaining notes are on the crystal's structure and ground state.", "r²SCAN puts the magnetic metals Cr, Fe and Co too low in energy beside many of their compounds, so one that has been made can seem unstable, most of all where that element is among its competing phases.", "r²SCAN can give a metal moments that are too large, or that the real one lacks, and can choose the wrong order."], "structure": {"cell": {"a": 3.249, "b": 4.669, "c": 7.296}, "sites": [["Nb", "4i", 0, 0, 0.2923], ["Co", "2b", 0, 0.5, 0.5], ["B", "4g", 0, 0.2997, 0]], "relaxed_in": "r²SCAN", "starting_structure": "a calculated one, made by putting other elements into a structure from the Materials Project or the Crystallography Open Database and relaxing it with the learned potential PET-OMat"}, "values": {"filled_shells": {"Nb 4d": {"electrons_per_atom": 4.1, "centre_eV": -2.78, "lower_mark_eV": -6.7, "upper_mark_eV": -0.6}, "Co 3d": {"electrons_per_atom": 7.7, "centre_eV": -2.26, "lower_mark_eV": -4.2, "upper_mark_eV": -0.5}, "B 2p": {"electrons_per_atom": 2.6, "centre_eV": -3.72, "lower_mark_eV": -7.1, "upper_mark_eV": -1.3}}, "states_at_the_fermi_level_per_eV_per_atom": 0.45, "mean_states_per_eV_per_atom_in_ranges_from_the_fermi_level": {"−1.5 to 0 eV": 0.73, "−0.3 to 0 eV": 0.61, "0 to 0.3 eV": 0.38, "0 to 1.5 eV": 0.42}, "shares_at_the_fermi_level_percent": {"Nb 4d": 44, "Co 3d": 40, "B 2p": 10, "the rest": 6}, "states_at_the_fermi_level_per_eV_per_atom_of_its_element": {"Nb 4d": 0.49, "Co 3d": 0.9, "B 2p": 0.11}}, "ground_state": {"method": "r²SCAN", "program": "our DFT code", "energy_above_hull_meV_per_atom": 42, "magnetic_order": "antiferromagnetic"}, "repeats": [{"of": "the analysis of the shells", "report": ["Our own script projected VASP's r²SCAN states of our DFT code's structure on free atoms' orbitals, made orthogonal by Löwdin's method, so counts and shares are approximate.", "Filled states per atom, of the shells that this analysis covers, with their centre, and in brackets their mean energies around the 10% and the 90% mark: Nb 4d, 4.1 electrons at −2.79 eV (−6.68 to −0.57); Co 3d, 7.7 electrons at −2.26 eV (−4.15 to −0.55); B 2p, 2.6 electrons at −3.74 eV (−7.12 to −1.30).", "Energies are from the Fermi level, and states are counted down to −12 eV, or −17 for Nb 4d and B 2p. A shell may have gaps between its marks, and a little weight in a distant band can pull either one far out."]}, {"of": "the analysis of the Fermi level", "report": ["Our own script projected VASP's r²SCAN states of our DFT code's structure on free atoms' orbitals, made orthogonal by Löwdin's method, so counts and shares are approximate.", "States at the Fermi level, per eV and per atom of each element: Nb 4d 0.491, Co 3d 0.899 and B 2p 0.107. So the states there are 44% Nb 4d, 40% Co 3d, 10% B 2p and 6% in other orbitals.", "All the states, of both spins, per eV and atom: 0.446 at the Fermi level. Below it they average 0.608 over 0.3 eV and 0.727 over 1.5 eV, and above it 0.381 and 0.419.", "Within 1.5 eV of the Fermi level, and averaged over about 0.1 eV, that density is highest (0.86) at −1.40 eV. It is lowest (0.30) at the upper end of that range."]}], "notes_on_the_results": {"notes": ["Within 1.5 eV of the Fermi level the density of states, per eV and atom and averaged over about 0.1 eV, is highest (0.86) at −1.40 eV. Within 1.5 eV of the Fermi level it is lowest (0.30) at the upper end of that range."]}, "run_times": {"this_property": ["Our DFT code, r²SCAN single point with density of states (10 atoms, 486 k-points, 3,179-point k-mesh for the density of states, spin-polarised): 75 s on 16 vCPUs (Intel Xeon)."]}}